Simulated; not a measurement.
{"material": "amorphous SiO₂/largely crystalline HfO₂ with an oxide layer of Sr, at 3.6×10¹⁴ cations/cm²", "family": "thinner and thicker dipole layers between amorphous silica and largely crystalline hafnia", "design": {"dopant": "Sr", "codopant": null, "share": 50, "cations": 4}, "added_cations_1e14_per_cm2": {"Sr": 3.63}, "method": "Learned potentials made this structure. NEP89 quenched the two films, and PET-MAD relaxed them, and then, with every mass set to 25 u, melted the middle of the stack at 5000 K, held it at 3200 K for 4.5 ps, cooled it to 1400 K in 9 ps and then to 100 K, and relaxed it. r²SCAN at 500 eV (PAW, Γ point, dipole correction) then relaxed it for up to 12 steps, towards 0.12 eV/Å. Atoms tagged 0 stayed where the potentials put them, and those tagged 2 moved as one body. The undoped stacks' and crystalline oxides' values were calculated beforehand in the DFT code, with the same PAW files. A threshold shift is the vacuum step of a blank, which is the same stack with a layer of HfO₂, less this stack's. The blank's layer has as many cations as this one. What HSE06 adds to the blank is taken from a blank with eight. No cell was tested for whether bonds still join the silica to the hafnia.", "check_against_measurements": "At this dose the method failed its check. With La, Al and Y, mean shifts from the blank were 0.165 V off, where predicting no shift gives 0.166, though the three came out in the measured order. From the stack with no layer, which wasn't the check's zero, they were 0.05 V off. The measured values were interpolated or scaled from other doses, and the other elements and quantities are unchecked at this one. Measured with Sr alone, in other stacks: the most negative of five caps of unknown dose (Kirsch et al., Applied Physics Letters, 2008), whose shifts were 0.25 to 0.6 V in size (Sivasubramani et al., VLSI Symposium 2007).", "limits": "There is no silicon channel, gate metal or fixed charge, and the layer was put at the interface by hand. The potentials have no explicit long-range electrostatics. PET-MAD's energies favour large dipoles more than r²SCAN's do, so it probably exaggerates differences between layers. The slab's free faces can set its gap. The melt's height is fixed by an assumed volume for each oxide, which the added thickness mostly repeats.", "note": "This is one small glass. Its step scatters from glass to glass by 0.6 to 1.2 V, depending on the layer, so only the mean of many is a prediction. A state's shares are as the DFT code divides it among the atoms, and another division would give other shares.", "zero_of_the_shifts": "The blank only adds HfO₂ to HfO₂, which should shift nothing, yet its vacuum step lies 0.21 ± 0.05 V from that of the stack with no layer, for an unknown cause. So the zero of these shifts is unsure by about that much, and those from the blank were mostly more negative than the measured ones.", "threshold_shift_of_all_cells_V": {"mean": -0.639, "standard_error": 0.076, "cells": 128, "mean_from_the_stack_with_no_layer": -0.425}, "r2SCAN": {"vacuum_step_hafnia_less_silica_eV": -1.044, "slab_gap_eV": 3.85, "highest_filled_state_shares": {"O": 0.94, "Si": 0.0, "Hf": 0.06, "Sr": 0.0}, "lowest_empty_state_shares": {"O": 0.41, "Si": 0.01, "Hf": 0.55, "Sr": 0.03}, "threshold_shift_V": -0.838, "largest_force_left_eV_per_angstrom": 0.1, "dopants": {"Sr": {"effective_coordination_number": 5.25, "oxygen_bond_angstrom": 2.553, "share_of_its_oxygens_on_Si": 0.42, "share_of_its_oxygens_on_Hf": 0.79}}, "Si_O_Si_bridges": 42, "oxygens_on_one_Si": 12, "O_O_bonds": 0}, "structure_from_the_learned_potentials": {"cell_angstrom": [10.5, 10.5, 28.0], "elements": "O O Si O O O O Si O O O Si O O O Si O Si Si O O O O O O O Si O Si Si O O O Si O O Si O Si O Si O O O O Si O O Si O Si O O O O Si O O Si O O Si Si O O Si Si O Si Si O O O Hf O Hf O Hf Hf Hf Hf Hf O O O O O Hf O O O O O O O Hf O Hf O Hf O Hf O O Hf O Hf O Hf O O O Hf O O O O Hf O O O O O Hf O Hf Hf O O O Hf O Hf O O O O Hf O Hf O O O O O Sr Sr O Sr O Sr O", "tags": "01110110011110011111010011011001010100000110011000001100011110110000110111122212122222121112121122212221112212111122212212121121121111112222212111111111", "positions_angstrom": [[8.967, 6.445, 8.399], [8.009, 10.259, 15.725], [3.218, 5.179, 13.634], [4.999, 6.639, 10.069], [9.405, 0.626, 8.285], [6.524, 4.915, 11.381], [9.185, 5.064, 10.531], [9.169, 3.607, 6.53], [5.308, 5.463, 5.571], [0.394, 2.761, 15.077], [7.589, 9.173, 13.242], [5.236, 5.886, 11.518], [2.61, 8.964, 12.538], [7.286, 8.563, 8.162], [1.901, 3.538, 7.812], [1.399, 1.778, 11.119], [8.751, 0.692, 10.95], [2.025, 4.29, 9.214], [9.674, 0.063, 9.764], [2.878, 9.462, 9.931], [4.008, 9.13, 7.651], [3.605, 4.694, 9.345], [6.119, 5.39, 8.004], [0.86, 5.498, 9.072], [6.707, 9.888, 10.112], [7.989, 1.218, 13.436], [3.455, 10.267, 8.647], [8.389, 3.186, 11.912], [3.178, 9.952, 11.448], [6.698, 5.622, 6.452], [3.082, 10.198, 5.489], [0.614, 0.67, 10.234], [2.336, 0.606, 7.823], [7.336, 10.444, 14.244], [7.866, 4.524, 6.105], [0.741, 2.037, 12.581], [9.377, 0.523, 6.658], [7.292, 7.122, 6.096], [1.704, 3.716, 6.209], [3.676, 7.601, 5.356], [1.979, 0.696, 6.228], [2.799, 1.029, 11.498], [5.572, 7.141, 12.505], [3.804, 6.419, 7.536], [4.608, 0.813, 9.17], [1.499, 2.642, 13.91], [6.34, 1.702, 11.228], [8.884, 2.026, 6.205], [8.414, 7.812, 9.073], [9.402, 3.874, 8.115], [4.685, 5.792, 8.727], [0.396, 0.261, 6.08], [1.64, 3.198, 10.365], [1.982, 4.128, 13.513], [2.661, 4.949, 5.646], [9.754, 5.168, 9.02], [0.123, 4.007, 5.847], [8.381, 5.567, 13.143], [7.874, 1.697, 11.871], [2.48, 6.646, 13.842], [7.762, 7.432, 10.517], [7.172, 8.71, 6.528], [8.14, 4.786, 11.766], [3.937, 5.177, 12.143], [8.358, 9.813, 6.159], [4.127, 9.036, 6.035], [3.829, 6.07, 5.953], [2.122, 2.226, 5.652], [2.396, 8.275, 14.031], [5.62, 0.495, 10.428], [5.762, 9.239, 5.862], [9.561, 8.941, 9.542], [7.349, 4.616, 19.012], [5.642, 5.927, 18.5], [0.228, 4.348, 18.954], [3.827, 9.524, 21.11], [0.326, 5.642, 22.589], [2.074, 1.687, 22.213], [3.737, 8.456, 17.231], [7.323, 4.28, 21.12], [4.111, 0.473, 15.325], [2.076, 6.939, 22.218], [9.066, 5.69, 20.638], [7.328, 8.088, 22.644], [9.063, 0.439, 20.626], [0.325, 8.085, 22.64], [3.806, 9.781, 18.984], [0.325, 4.276, 21.115], [5.408, 9.91, 16.896], [9.321, 4.898, 16.701], [7.129, 1.802, 18.536], [5.578, 8.409, 20.829], [4.822, 10.032, 11.583], [2.074, 5.689, 20.634], [2.092, 7.478, 16.965], [9.056, 5.842, 18.53], [7.323, 2.835, 22.642], [7.325, 9.526, 21.11], [9.072, 3.163, 20.826], [0.34, 3.531, 17.029], [9.074, 8.409, 20.826], [0.324, 9.525, 21.111], [7.32, 0.393, 22.584], [0.158, 6.968, 18.695], [6.667, 8.579, 11.631], [0.28, 10.408, 18.716], [9.071, 1.689, 22.212], [5.573, 3.163, 20.828], [2.221, 0.671, 18.549], [5.576, 5.692, 20.636], [3.896, 1.937, 18.83], [2.059, 4.743, 16.928], [8.854, 0.736, 18.638], [7.423, 7.103, 18.433], [3.827, 0.39, 22.583], [2.077, 3.16, 20.823], [0.325, 2.833, 22.635], [7.132, 8.551, 16.984], [5.572, 0.44, 20.624], [3.826, 8.084, 22.64], [5.484, 4.597, 17.041], [2.075, 8.41, 20.826], [1.882, 2.252, 17.404], [5.577, 6.939, 22.222], [3.633, 8.86, 14.951], [3.732, 3.508, 17.312], [5.573, 1.686, 22.213], [5.473, 7.355, 16.783], [3.868, 7.076, 18.763], [0.317, 0.392, 22.582], [5.451, 0.753, 18.454], [5.752, 0.265, 14.274], [1.986, 6.146, 18.456], [9.528, 1.966, 17.247], [8.109, 7.465, 15.744], [4.244, 4.776, 14.764], [7.322, 5.643, 22.6], [9.074, 6.94, 22.222], [3.822, 2.832, 22.642], [3.825, 4.276, 21.116], [2.072, 0.437, 20.63], [3.797, 4.574, 18.993], [3.825, 5.642, 22.592], [2.665, 10.315, 16.776], [4.91, 1.923, 16.532], [6.255, 6.182, 14.704], [10.051, 6.549, 14.686], [2.65, 1.577, 14.43], [0.29, 0.17, 15.632], [7.481, 9.748, 18.752], [7.36, 3.165, 16.638], [0.911, 8.655, 14.492]]}, "structure_after_r2SCAN": {"cell_angstrom": [10.5, 10.5, 28.0], "elements": "O O Si O O O O Si O O O Si O O O Si O Si Si O O O O O O O Si O Si Si O O O Si O O Si O Si O Si O O O O Si O O Si O Si O O O O Si O O Si O O Si Si O O Si Si O Si Si O O O Hf O Hf O Hf Hf Hf Hf Hf O O O O O Hf O O O O O O O Hf O Hf O Hf O Hf O O Hf O Hf O Hf O O O Hf O O O O Hf O O O O O Hf O Hf Hf O O O Hf O Hf O O O O Hf O Hf O O O O O Sr Sr O Sr O Sr O", "tags": "01110110011110011111010011011001010100000110011000001100011110110000110111122212122222121112121122212221112212111122212212121121121111112222212111111111", "positions_angstrom": [[8.967, 6.445, 8.399], [7.778, 10.244, 15.723], [3.026, 5.207, 13.487], [4.983, 6.669, 10.054], [9.405, 0.626, 8.285], [6.434, 4.883, 11.346], [9.132, 5.016, 10.507], [9.169, 3.607, 6.53], [5.308, 5.463, 5.571], [0.164, 2.811, 14.912], [7.419, 9.158, 13.234], [5.15, 5.863, 11.491], [2.44, 8.979, 12.424], [7.286, 8.563, 8.162], [1.901, 3.538, 7.812], [1.368, 1.762, 11.065], [8.741, 0.726, 10.928], [2.025, 4.291, 9.21], [9.658, 0.056, 9.76], [2.843, 9.449, 9.891], [4.008, 9.13, 7.651], [3.611, 4.686, 9.33], [6.119, 5.39, 8.004], [0.86, 5.498, 9.072], [6.69, 9.87, 10.135], [7.95, 1.162, 13.434], [3.455, 10.267, 8.647], [8.303, 3.19, 11.966], [3.114, 9.956, 11.398], [6.698, 5.622, 6.452], [3.082, 10.198, 5.489], [0.614, 0.63, 10.198], [2.336, 0.606, 7.823], [7.166, 10.443, 14.213], [7.866, 4.524, 6.105], [0.629, 1.993, 12.486], [9.377, 0.523, 6.658], [7.292, 7.122, 6.096], [1.704, 3.716, 6.209], [3.676, 7.601, 5.356], [1.979, 0.696, 6.228], [2.781, 1.044, 11.456], [5.488, 7.082, 12.512], [3.804, 6.419, 7.536], [4.608, 0.813, 9.17], [1.321, 2.687, 13.801], [6.302, 1.673, 11.254], [8.884, 2.026, 6.205], [8.414, 7.812, 9.073], [9.402, 3.874, 8.115], [4.685, 5.792, 8.727], [0.396, 0.261, 6.08], [1.618, 3.19, 10.337], [1.798, 4.152, 13.343], [2.661, 4.949, 5.646], [9.754, 5.168, 9.02], [0.123, 4.007, 5.847], [8.284, 5.609, 13.08], [7.841, 1.682, 11.877], [2.256, 6.656, 13.682], [7.752, 7.419, 10.511], [7.172, 8.71, 6.528], [8.063, 4.781, 11.733], [3.784, 5.202, 12.014], [8.358, 9.813, 6.159], [4.127, 9.036, 6.035], [3.829, 6.07, 5.953], [2.122, 2.226, 5.652], [2.183, 8.278, 13.892], [5.595, 0.471, 10.441], [5.762, 9.239, 5.862], [9.553, 8.936, 9.544], [7.024, 4.576, 18.822], [5.305, 5.888, 18.338], [-0.095, 4.352, 18.773], [3.489, 9.508, 20.923], [-0.013, 5.627, 22.403], [1.736, 1.671, 22.026], [3.434, 8.41, 17.053], [6.984, 4.264, 20.933], [3.896, 0.453, 15.198], [1.737, 6.924, 22.031], [8.727, 5.674, 20.451], [6.989, 8.072, 22.458], [8.725, 0.423, 20.44], [-0.013, 8.069, 22.454], [3.478, 9.748, 18.8], [-0.014, 4.261, 20.928], [5.106, 9.869, 16.739], [8.966, 4.849, 16.533], [6.836, 1.725, 18.398], [5.24, 8.393, 20.642], [4.758, 9.987, 11.557], [1.736, 5.673, 20.448], [1.798, 7.425, 16.742], [8.723, 5.831, 18.351], [6.984, 2.819, 22.456], [6.986, 9.51, 20.923], [8.733, 3.147, 20.639], [0.015, 3.519, 16.867], [8.736, 8.394, 20.639], [-0.015, 9.509, 20.925], [6.981, 0.377, 22.397], [-0.17, 6.955, 18.451], [6.583, 8.512, 11.602], [-0.033, 10.332, 18.557], [8.732, 1.673, 22.025], [5.235, 3.147, 20.642], [1.898, 0.625, 18.366], [5.238, 5.676, 20.45], [3.563, 1.901, 18.675], [1.744, 4.707, 16.743], [8.548, 0.637, 18.423], [7.076, 7.074, 18.336], [3.488, 0.374, 22.396], [1.738, 3.144, 20.636], [-0.013, 2.817, 22.449], [6.815, 8.498, 16.885], [5.234, 0.424, 20.438], [3.487, 8.068, 22.454], [5.154, 4.54, 16.902], [1.737, 8.394, 20.639], [1.534, 2.216, 17.26], [5.238, 6.923, 22.036], [3.424, 8.843, 14.808], [3.403, 3.459, 17.164], [5.234, 1.67, 22.026], [5.184, 7.296, 16.622], [3.536, 7.052, 18.588], [-0.022, 0.376, 22.396], [5.13, 0.723, 18.309], [5.601, 0.329, 14.199], [1.658, 6.116, 18.266], [9.235, 1.942, 17.097], [7.898, 7.446, 15.708], [4.04, 4.798, 14.618], [6.983, 5.627, 22.413], [8.735, 6.924, 22.035], [3.483, 2.816, 22.456], [3.487, 4.26, 20.93], [1.734, 0.421, 20.443], [3.443, 4.552, 18.815], [3.486, 5.626, 22.405], [2.38, 10.298, 16.584], [4.639, 1.886, 16.426], [6.15, 6.026, 14.659], [9.909, 6.582, 14.675], [2.472, 1.652, 14.359], [0.022, 0.224, 15.394], [7.132, 9.693, 18.624], [7.043, 3.118, 16.553], [0.701, 8.686, 14.332]]}, "run_times": ["melt and quench of 2 cells with the learned potential PET-MAD, 64 runs (152 atoms): 2,214 to 6,472 s each on 4 vCPUs (AMD EPYC, Intel Xeon).", "r²SCAN relaxation, 128 runs (152 atoms): 79 to 532 s each on 16 vCPUs (AMD EPYC, Intel Xeon).", "HSE06 single point, 4 runs (152 atoms): 392 to 471 s each on 16 vCPUs (AMD EPYC)."]}